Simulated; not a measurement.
{"formula": "Ca2MgSn5", "space_group": "Pbam", "property": "Mössbauer parameters", "of": {"nucleus": "119Sn"}, "method": {"name": "r²SCAN", "program": "dft", "known_error": "In our tests its isomer shifts missed 27 measured ones by 0.12 mm/s on average, and its splittings were typically a quarter off, and too large for tin(II)."}, "notes": ["The parameters are for atoms at rest. Velocities are for the γ ray of 23.87 keV. The splitting has the sign of eQVzz, for the excited level's tabulated quadrupole moment Q of −132 mb (Stone, IAEA, INDC(NDS)-0833, 2021). A site's number counts its element's sites in the structure's order.", "The isomer shift is against CaSnO₃ or SnO₂, from the density at the nucleus by a straight line that is fitted to the measured shifts of 27 sites. How well it ranks similar crystals hasn't been tested.", "Spin–orbit coupling is left out, which can move the gradients at and beside Sn. In our tests it moved some heavy elements' by next to nothing, and Bi's in Bi₂Se₃ by over half.", "The remaining notes are on the crystal's structure and ground state.", "r²SCAN puts grey tin, the reference for Sn, about 0.1 eV per atom too far below white tin, the metal (against the real difference in Mehl et al., arXiv:2010.07168). So a metal's formation energy can be about 0.1 eV too high for each Sn atom, as our fit to measured intermetallics also finds, with a wide scatter. That changes its energy above the hull only where elemental Sn is a competing phase."], "values": {"sites": {"Sn1": {"isomer_shift_mm_per_s": 2.47, "quadrupole_splitting_mm_per_s": -1.49, "Vzz_1e21_V_per_m2": 17.3, "asymmetry": 0.48, "Vzz_axis": "at 60° to its shortest bond (to Mg)"}, "Sn2": {"isomer_shift_mm_per_s": 2.49, "quadrupole_splitting_mm_per_s": -1.15, "Vzz_1e21_V_per_m2": 12.9, "asymmetry": 0.7, "Vzz_axis": "along c"}, "Sn3": {"isomer_shift_mm_per_s": 2.48, "quadrupole_splitting_mm_per_s": -1.14, "Vzz_1e21_V_per_m2": 13.7, "asymmetry": 0.19, "Vzz_axis": "at 52° to its shortest bond (to Mg)"}}, "mean_isomer_shift_mm_per_s": 2.48}, "structure": {"cell": {"a": 6.559, "b": 13.16, "c": 4.821}, "sites": [["Ca", "4g", 0.2218, 0.3676, 0], ["Mg", "2b", 0, 0, 0.5], ["Sn", "2d", 0, 0.5, 0.5], ["Sn", "4g", 0.2228, 0.1171, 0], ["Sn", "4h", 0.0148, 0.757, 0.5]], "relaxed_in": "r²SCAN", "starting_structure": "a calculated one from the Alexandria database"}, "ground_state": {"method": "r²SCAN", "program": "dft", "energy_above_hull_meV_per_atom": 80, "magnetic_order": "none"}, "notes_on_the_results": {"notes": ["By Löwdin's projections, Sn1's valence shell holds 1.60 s and 2.81 p electrons, of which the p orbital along the axis of Vzz holds 0.75 electrons, and the two across it 1.03 each on average; Sn2's valence shell holds 1.59 s and 2.82 p electrons, of which the p orbital along the axis of Vzz holds 0.83 electrons, and the two across it 0.99 each on average; Sn3's valence shell holds 1.57 s and 2.70 p electrons, of which the p orbital along the axis of Vzz holds 0.77 electrons, and the two across it 0.97 each on average. These counts move charge from anions to cations, so they compare only between sites with like neighbours, and to about 0.03 electron. In our tests such counts followed large changes of a gradient, but not always those of about 10%. In a few test crystals an s electron was worth about +3.6 mm/s of shift, and a p electron −0.4."]}, "run_times": {"this_property": ["r²SCAN single point with electric field gradients, 2 runs (16 atoms): 17 s (440 k-points) and 19 s (216 k-points) on 16 vCPUs.", "r²SCAN single point (16 atoms, 216 k-points): 19 s on 16 vCPUs (AMD EPYC).", "Together these used 15 vCPU-minutes."]}}